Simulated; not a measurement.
{"formula": "V(PO4)(OH)", "space_group": "P-1", "property": "effective masses", "method": {"name": "r²SCAN+U without spin–orbit coupling or phonons, as the bare bands' conductivity masses, averaged over each edge's carriers at 300 K", "program": "The DFT code and BoltzTraP2 26.3.1"}, "notes": ["A carrier's mass is the harmonic mean over directions.", "The distance to the next band is the least at one k-point, among the states within 0.1 eV of the edge.", "A density-of-states mass is that of one band with both spins which would hold as many carriers.", "The moments are held in their order, which a real crystal may have lost at 300 K. Another order, even of nearly the same energy, can halve or double a heavy mass.", "These masses can depend strongly on the U, and with the same U two codes differed by a quarter in one of our tests. Real carriers in such a crystal may hop as small polarons, which are left out.", "Coordinates of k are in the reciprocal axes of the conventional cell.", "The remaining notes are on the crystal's structure and ground state.", "r²SCAN+U can choose the wrong magnetic order, or give one to a crystal that really has none.", "A U can give moments to a compound with one d electron that really has none, as it does the metal SrVO₃, and VO₂, whose ions really pair."], "caution": "Some of these results are doubtful; see the notes after them.", "values": {"electron_mass_mₑ": 3.2, "electron_masses_by_direction_mₑ": {"at 13° from c": 2.0, "at 3° from b": 2.7, "at 2° from the normal to the bc plane": 19}, "electron_density_of_states_mass_mₑ": 3.5, "effective_density_of_conduction_states_at_300_K_per_cm3": 1.6e+20, "conduction_bottom_at": "zone-boundary point k = (0.5, 0, 0)", "distance_to_the_next_conduction_band_of_its_spin_eV": 0.06, "distance_to_the_conduction_bottom_of_the_other_spin_eV": 0.82, "hole_mass_mₑ": 4.4, "hole_masses_by_direction_mₑ": {"at 26° from the normal to the bc plane": 2.5, "at 9° from [10−1]": 4.7, "at 6° from the normal to the ac plane": 16}, "hole_density_of_states_mass_mₑ": 3.3, "effective_density_of_valence_states_at_300_K_per_cm3": 1.5e+20, "valence_top_at": "zone-boundary point k = (0, 0, 0.5)", "distance_to_the_next_valence_band_of_its_spin_eV": 0.27, "distance_to_the_valence_top_of_the_other_spin_eV": 1.0}, "structure": {"cell": {"a": 5.151, "b": 5.174, "c": 7.226, "alpha": 106.11, "beta": 108.19, "gamma": 99.36}, "sites": [["V", "1a", 0, 0, 0], ["V", "1b", 0, 0, 0.5], ["H", "2i", 0.3289, 0.9606, 0.3142], ["P", "2i", 0.3271, 0.6637, 0.7665], ["O", "2i", 0.1195, 0.6935, 0.8794], ["O", "2i", 0.1251, 0.9436, 0.2673], ["O", "2i", 0.2568, 0.3569, 0.6288], ["O", "2i", 0.2991, 0.8467, 0.6288], ["O", "2i", 0.3687, 0.2464, 0.0758]], "relaxed_in": "r²SCAN+U (U = 1 eV on V)", "starting_structure": "a calculated one from the Materials Project"}, "ground_state": {"method": "r²SCAN+U", "program": "dft", "energy_above_hull_meV_per_atom": 11, "magnetic_order": "ferromagnetic"}, "notes_on_the_results": {"notes": ["The gap of these bands, 1.10 eV, is well under HSE06's, 2.63, but HSE06 can overstate the gaps of such compounds, so either may be the nearer.", "The remaining notes are on the crystal's structure and ground state.", "The crystal lies 11 meV per atom above another structure of this formula, one from OQMD in space group P-1 too but with its atoms arranged differently."], "on_the_method": {"known_error": "We have no test on magnets or on bands as narrow as its electrons' and holes', whose masses depend strongly on the functional and the U, and whose real carriers often hop as small polarons."}}, "run_times": {"this_property": ["r²SCAN+U single point with band energies, 5 runs (16 atoms, 300 k-points, spin-polarised): from 17 s (bands at 203 k-points) to 45 s (bands at 320 k-points) on 16 vCPUs, summing to 2.3 min.", "BoltzTraP2, band interpolation and Boltzmann transport (16 atoms, 5 bands, 646 irreducible k-points): 14 s on 4 vCPUs (AMD EPYC).", "Together these used 38 vCPU-minutes."]}}